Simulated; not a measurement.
{"formula": "CdZnS2", "space_group": "Pna2_1", "property": "point defect", "of": {"defect": "interstitial Cd"}, "method": {"name": "r²SCAN supercell at one k-point, searched from several starting structures in PBEsol, corrected for its size, and set against HSE06's band edges", "program": "VASP 6.6.1, with our DFT code for the band edges and the permittivity, and pydefect 0.10.1 for the correction"}, "notes": ["Charges from +2 to 0 were calculated, in a supercell of 48 atoms whose images lie 9.5 Å apart. There, at one mean-value k-point, away from Γ, VASP relaxed seven defect structures with PBEsol, and then, with r²SCAN, the best at each charge that the defect held. A relaxation stops, often at its first step in the second functional, once it is predicted to gain under 4 meV more in the first or 8 meV in the second, and that gain is counted. One that runs out of steps may have up to 50 meV left. The size correction (after Kumagai and Oba) uses a static permittivity of 8.6 to 9.2 by axis.", "Only its likeliest places were calculated, so a lower one may have been missed. Only the nearest neighbours are listed, so longer bonds may be left out. HSE06 often makes so wide a gap too narrow, by a few tenths of an eV or, in the widest, by over 2 eV, so levels may lie further from one edge or both than is given, and one just inside the true gap may be missed. The edges' error also passes into the formation energies of charged states, and of those with a shallow or localised carrier.", "The remaining notes are on the crystal's structure and ground state.", "The gap in r²SCAN is typically 20 to 30% too narrow, by our tests."], "caution": "Some of these results are doubtful; see the notes after them.", "structure": {"cell": {"a": 6.866, "b": 7.988, "c": 6.5}, "sites": [["Cd", "4a", 0.0876, 0.1235, 0], ["Zn", "4a", 0.0781, 0.6261, -0.0003], ["S", "4a", 0.0678, 0.6115, 0.6402], ["S", "4a", 0.097, 0.1386, 0.6083]], "relaxed_in": "r²SCAN", "starting_structure": "a calculated one from the Alexandria database"}, "values": {"host_band_gap_eV": 2.69, "stable_charges": null, "transition_levels": [{"charges": "+2/+1", "above_valence_band_eV": null, "below_conduction_band_eV": null}, {"charges": "+1/0", "above_valence_band_eV": null, "below_conduction_band_eV": null}], "formation_energy_with_fermi_level_at_valence_band_top_eV": {"+2": -1.11, "+1": null, "0": 3.25}, "formation_energy_with_fermi_level_in_mid_gap_eV": null, "growth_for_these_energies": {"favours_the_defect": "most", "chemical_potentials_from_elements_at_0_K_eV": {"Cd": 0.0}, "in_equilibrium_with": ["the phases into which the crystal would decompose, in its place", "elemental Cd"]}, "opposite_growth": {"chemical_potentials_from_elements_at_0_K_eV": {"Cd": -1.62}, "in_equilibrium_with": ["the phases into which the crystal would decompose, in its place", "elemental S", "solid CdS from the Materials Project"], "adds_to_formation_energy_eV": 1.62}, "unpaired_electrons": {"+2": 0, "+1": 1, "0": 0}}, "ground_state": {"method": "r²SCAN", "program": "our DFT code", "energy_above_hull_meV_per_atom": 6, "magnetic_order": "none"}, "notes_on_the_results": {"notes": ["Aligned by the mean electrostatic potential, HSE06's valence-band top lies 0.42 eV below r²SCAN's, and its conduction-band bottom 0.19 eV above r²SCAN's, whose gap is 2.07 eV with the supercell's settings. Unless it is said below, a deep level stays put while those edges move, so its depth changes by that edge's shift.", "The charges' crossing (+2/0) lies 2.18 eV above the valence-band top.", "At a charge of +2, it has 6 S at 2.62 to 3.04 Å, 1 Zn at 2.83 Å and 2 Cd at 2.86 to 2.93 Å. At a charge of 0, it has 3 Cd at 2.72 to 3.06 Å, 5 S at 2.72 to 3.26 Å and 3 Zn at 2.76 to 3.10 Å. At a charge of +1 the defect has the localised electron. 36% of its orbital is on one Cd, with 28% in all on four S nearby. The Cd's 6 bonds to S, of 2.62 to 3.04 Å, lengthen by between 0.04 and 0.25 Å.", "These energies put the crystal 6 meV per atom above its competing phases of other formulas, which is within the functional's error, so it is taken as level with them, which narrows the chemical potentials' range or fixes them.", "The following capture's numbers are only for information, and aren't settled, since the energy of one of its two charges isn't. At a charge of +1 the defect can capture a hole from the valence-band top, which frees 1.86 eV. The atoms then move, by 4.0 amu^½ Å in mass-weighted distance, and give 0.51 eV to phonons, so the emission peaks at 1.35 eV. Of that relaxation, 0.14 eV is the correction for the cell's size, mostly for the ions' polarisation beyond it. The motion and its forces are only those within the cell. By the forces that set off that motion, the phonons' mean energy is 29 meV, and so the Huang–Rhys factor is 18. That makes the band 0.29 eV wide at half its height in the cold, and 0.40 eV at 300 K. The two states' parabolas cross 0.89 eV up, which is the classical barrier to capture without light. Any error in HSE06's gap passes into these energies.", "No run was made at a negative charge, since the search stops where PBEsol shows no level of the defect's own for more electrons, so such a state isn't ruled out.", "At a charge of +1 the electron is loosely trapped. In our tests such ones came out up to 1.1 eV deeper than in HSE06, so that charge's energy and levels aren't settled. That charge may be the lowest in mid-gap, so the energy there isn't settled.", "These numbers aren't settled, and are only for information. The charges that came out stable are +2, +1 and 0. With the Fermi level at the valence-band top, the formation energy came out at 0.76 eV at a charge of +1. A localised carrier's energy is from an orbital of the distorted cell without it, and moves with its band edge from r²SCAN to HSE06. Counted from the valence-band top, the runs put the level (+2/+1) at 1.86 eV and the level (+1/0) at 2.50 eV. In mid-gap the formation energy came out at 1.58 eV.", "With the Fermi level less than 0.55 eV above the valence-band top its energy is below zero, so it would form until it had pushed the Fermi level back."], "on_the_method": {"known_error": "This sort of defect wasn't checked systematically, but donors' levels deeper than 0.1 eV were 0.4 eV from measured ones on average, and anion vacancies' 0.6 eV; formation energies were 0.5 eV off for Schottky and Frenkel pairs, nearly all in halides, and a like calculation of neutral oxygen vacancies was 0.8 eV off."}}, "run_times": {"this_property": ["Our DFT code, r²SCAN single point (16 atoms, 36 k-points): 22 s on 4 vCPUs (AMD EPYC).", "Our DFT code, HSE06 single point (16 atoms, 36 k-points): 91 s on 16 vCPUs (AMD EPYC).", "Our DFT code, r²SCAN single point with band energies (16 atoms, 54 k-points, bands at 4 k-points): 28 s on 4 vCPUs (AMD EPYC).", "Our DFT code, r²SCAN DFPT Γ-point phonons, permittivity and Born charges with their ground state (16 atoms, 48 k-points, 150-point k-mesh for the density and further k-points of its own for the field's response): 2.8 min on 16 vCPUs (AMD EPYC).", "pydefect, finite-size charge corrections, 15 runs: 2 to 4 s each on 4 vCPUs (AMD EPYC), summing to 37 s.", "Its runs, timed or not, include those on the perfect crystal, and any on an element, but not those behind its hull of competing phases."]}}